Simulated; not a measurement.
{"formula": "Mg2CoCr3S8", "space_group": "R-3m", "property": "band gap and magnetic moments under pressure", "method": {"name": "r²SCAN, from cells of slightly less and more volume with the shape and atoms relaxed, at 0 K", "program": "dft", "known_error": "In our tests of r²SCAN on nine mostly stiff crystals without moments, the gap's dE/d ln V was on average 1.0 eV from the measured one and its dE/dP 7 meV per GPa, though a soft crystal's error per GPa can be many times that, and those tests say nothing of a magnet's slopes."}, "notes": ["The remaining notes are on the crystal's structure and ground state.", "r²SCAN can choose the wrong magnetic order, or give one to a crystal that really has none."], "caution": "The crystal's structure or ground state is in some doubt; see the notes after the results.", "values": {"gap_slope_with_pressure_meV_per_GPa": -12.1, "gap_slope_with_log_volume_eV": 1.1, "least_direct_gap_slope_with_log_volume_eV": 1.01, "log_moment_slope_with_log_volume": 0.37, "hydrostatic_bulk_modulus_GPa": 91.3}, "structure": {"cell": {"a": 7.137, "c": 17.413}, "sites": [["Mg", "6c", 0, 0, 0.3748], ["Co", "3a", 0, 0, 0], ["Cr", "9d", 0.5, 0, 0.5], ["S", "6c", 0, 0, 0.2374], ["S", "18h", 0.146, 0.854, 0.0841]], "relaxed_in": "r²SCAN", "starting_structure": "a calculated one from the Materials Project"}, "ground_state": {"method": "r²SCAN", "program": "dft", "energy_above_hull_meV_per_atom": 37, "band_gap_eV": 1.13, "magnetic_order": "antiferromagnetic"}, "notes_on_the_results": {"notes": ["With 2% less and more volume (steps of 0.02 in ln V), and the shape and atoms relaxed, in the same magnetic order, the pressure changes by +1.90 and −1.75 GPa, which is a bulk modulus of 91.3 GPa. Each 1% of volume changes a by 0.33% and c by 0.33%.", "The r²SCAN gap changes by −24 meV when squeezed and by +20 meV when stretched, so dE/d ln V is 1.10 eV and dE/dP is −12.1 meV per GPa.", "The least direct gap changes by −21 meV when squeezed and by +19 meV when stretched, so its dE/d ln V is 1.01 eV and its dE/dP is −11.1 meV per GPa.", "The integral of the spin density's size, which is 0.73 μB per atom, changes by −0.73% when squeezed and by +0.76% when stretched, so d ln m/d ln V is 0.37.", "The remaining notes are on the crystal's structure and ground state.", "Without a U, the gap in r²SCAN of a compound with moments on an open d shell can be several times too narrow."]}, "run_times": {"this_property": ["r²SCAN relaxation in a fixed cell, 5 runs (28 atoms, 108 k-points, spin-polarised): from 22 s (1 step) to 44 s (4 steps) on 16 vCPUs (AMD EPYC), summing to 2.8 min.", "r²SCAN single point with band energies, 3 runs (28 atoms, 108 k-points, bands at 10 k-points, spin-polarised): 19 to 20 s each on 16 vCPUs (AMD EPYC), summing to 58 s.", "Together these used 60 vCPU-minutes."]}}